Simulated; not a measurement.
{"formula": "CoRhTe6", "space_group": "R-3", "property": "band gap", "method": {"name": "HSE06, without phonons or spin–orbit coupling, but for the values that name the coupling", "program": "dft", "known_error": "In our tests HSE06 closed several narrow gaps, of up to 0.3 eV, and an optical one of 0.75 eV. A zero can also be false where the real crystal has a lower symmetry."}, "notes": ["The calculation keeps the crystal's symmetry, so it could miss a gap that needs orbitals or charges to order, or atoms to pair."], "structure": {"cell": {"a": 6.512, "c": 15.81}, "sites": [["Co", "3a", 0, 0, 0], ["Rh", "3b", 0, 0, 0.5], ["Te", "18f", 0.0112, 0.317, 0.7495]], "relaxed_in": "r²SCAN", "starting_structure": "a calculated one from the Alexandria database"}, "values": {"band_gap_eV": 0.0, "band_gap_with_spin_orbit_eV": 0.0}, "ground_state": {"method": "r²SCAN", "program": "dft", "energy_above_hull_meV_per_atom": 85, "band_gap_eV": 0.0, "band_gap_with_spin_orbit_eV": 0.0, "magnetic_order": "none"}, "notes_on_the_results": {"notes": ["When HSE06 is made self-consistent with spin–orbit coupling, there is still no gap."]}, "run_times": {"this_property": ["HSE06 single point with band energies (8 atoms, 80 k-points, bands at 8 k-points): 37 s on 16 vCPUs (AMD EPYC).", "HSE06 single point (8 atoms, 80 k-points): 18 s on 16 vCPUs (AMD EPYC).", "r²SCAN+SOC single point with band energies (8 atoms, 5×5×5 k-mesh, with a search for the band edges over many further k-points): 17 s on 16 vCPUs (AMD EPYC).", "HSE06+SOC single point with band energies (8 atoms, 80 k-points, bands at 3 k-points): 2.7 min on 32 vCPUs (AMD EPYC).", "Together these used 1.8 vCPU-hours."]}}